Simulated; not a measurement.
{"material": "NbIr on Ga₂AsP(110)", "family": "metallic compounds on III–V and II–VI semiconductors", "design": {"semiconductor": "Ga2AsP", "face": "(110)", "contact": "NbIr"}, "name": "NbIr on Ga₂AsP(110)", "semiconductor": "Ga2AsP", "semiconductor_face": "(110)", "contact": "NbIr", "contact_structure": "relaxed from COD 2310164", "contact_space_group": "P4/mmm", "spin": "none, so any magnetic order is left out", "terminating_element": null, "segregated_element": null, "method": "Periodic cells of alternating semiconductor and contact, each with two interfaces and its own orientation of the contact, which takes the strain. The learned potential PET-MAD chose each cell's endings and arrangement. Our DFT code then relaxed all but the semiconductor's middle in r²SCAN (PAW, 480 eV). A barrier joins r²SCAN's Fermi level to the bulk's HSE06 band edges through the electrostatic potential in that middle, with spin–orbit coupling in the valence edge. It and the interface energy are means of the cell's two interfaces. The interface energy is against the bulk semiconductor and the strained contact, whose strain energy is the learned potential's, at the chemical potentials given, which are in the middle of any range that is left free, and against the pure element for any added atoms. That with no reservoir has each cell at the potentials that favour it least, of those that the two crystals allow with the difference between the two mixed elements held as given. A relaxation has settled once its forces are under 0.12 eV/Å and the next step promises under 0.03 eV, or once they are under 0.35 eV/Å and two steps have gained under 0.03 eV.", "check_against_measurements": {"summary": "This method failed its comparison with measurements on such contacts. Against 47 published barriers of cleanly laid contacts on III–V crystals, nearly all pure metals and two on an antimony-covered face, it was 0.30 eV off (root mean square), and 0.19 eV too low on average. The difference between two contacts on one crystal was 0.22 eV off, which is worse than the 0.17 eV of predicting none, though the difference between two semiconductors under one metal did beat that. These compounds, the ordered alloys and interface energies are unchecked. So these values are this method's, and aren't known to be a real contact's.", "properties": {}}, "notes": ["arsenic's chemical potential is against its layers as r²SCAN relaxed them, which lie much further apart than in grey arsenic", "every interface is clean and at 0 K; the search lets the outer 3 to 4 Å of each crystal mix, which for a reactive metal can take up most or all of the contact, as that may be only 11 Å thick", "the search is short and can miss the lowest arrangement, and the barriers have no image lowering or band bending", "the k-mesh is shifted to leave out the zone's centre, so states at a band's very edge aren't sampled; a negative barrier means that the Fermi level lies in the band, and its size is rough", "VASP supplied the band edges' small steps from the k-mesh to the true extrema, and the spin–orbit shift", "the two mixed elements' chemical potentials differ as the energies of formation of GaAs and GaP do, or as nearly as the contact allows", "Ga₂AsP is an ordered crystal, which stands for the alloy with equal parts"], "caution": "Some of these results are doubtful; see the notes after them.", "electron_barrier_eV": 0.88, "hole_barrier_eV": 0.93, "hse06_band_gap_eV": 1.81, "interface_energy_J_per_m2": 0.75, "interface_energy_with_no_reservoir_J_per_m2": 1.38, "values_are": "means over the cells", "cells_without_a_result": 0, "barrier_standard_error_eV": 0.15, "barrier_standard_error_is": "from these cells' scatter", "chemical_potentials_against_the_elements_eV": {"Ga": -0.44, "As": -0.44, "P": -0.59, "Nb": -0.59, "Ir": -0.59}, "cells": [{"contact_face": "(100)", "contact_strains_percent": [1.5, -2.8], "area_angstrom2": 43.7, "formula": "As14Ga24Ir16Nb20P14", "electron_barrier_eV": 0.59, "hole_barrier_eV": 1.22, "interface_energy_J_per_m2": 0.5, "k_mesh": [4, 4, 1], "largest_force_eV_per_angstrom": 0.112, "relaxation_settled": true, "thickest_mixed_layer_angstrom": 0.0, "contact_atoms": 36, "contact_atoms_over_3.6_angstrom_from_the_semiconductors": 22, "structure_from_the_learned_potential": {"lattice_angstrom": [[3.93, 5.561, 0.0], [-3.93, 5.561, 0.0], [1.96, 2.712, 38.189]], "species": ["Nb", "Nb", "Nb", "Nb", "Ir", "Ir", "Ir", "Ir", "Nb", "Nb", "Nb", "Nb", "P", "P", "As", "As", "Ga", "Ga", "P", "P", "Ga", "Ga", "Ga", "Ga", "As", "As", "Ga", "P", "Ga", "P", "As", "Ga", "As", "Ga", "Ga", "P", "Ga", "P", "As", "Ga", "As", "Ga", "Ga", "P", "Ga", "P", "As", "Ga", "As", "Ga", "Ga", "P", "Ga", "P", "As", "As", "Ga", "Ga", "Ga", "Ga", "P", "P", "As", "As", "Nb", "Nb", "Nb", "Nb", "Ir", "Ir", "Ir", "Ir", "Nb", "Nb", "Nb", "Nb", "Ir", "Ir", "Ir", "Ir", "Nb", "Nb", "Nb", "Nb", "Ir", "Ir", "Ir", "Ir"], "cartesian_positions_angstrom": [[0.003, 5.51, -17.224], [0.003, 11.07, -17.223], [0.002, 2.725, -17.178], [0.002, 8.287, -17.178], [-1.968, 6.893, -15.734], [1.962, 6.893, -15.734], [-1.96, 4.092, -15.734], [1.968, 4.092, -15.734], [0.004, 10.998, -14.298], [0.004, 5.437, -14.298], [0.004, 8.262, -14.274], [0.004, 2.701, -14.274], [1.969, 6.723, -13.357], [-1.961, 6.723, -13.357], [0.012, 9.811, -11.923], [0.012, 4.25, -11.923], [1.977, 8.393, -11.643], [-1.953, 8.393, -11.643], [1.974, 6.942, -9.793], [-1.956, 6.943, -9.793], [0.008, 5.619, -9.832], [0.008, 11.18, -9.833], [-1.958, 8.285, -7.827], [1.972, 8.284, -7.827], [0.007, 4.157, -7.887], [0.007, 9.718, -7.887], [0.002, 0.039, -5.893], [-1.963, 6.938, -5.893], [0.002, 5.6, -5.893], [1.967, 6.938, -5.893], [0.0, 9.732, -3.931], [-1.965, 8.293, -3.931], [0.0, 4.171, -3.931], [1.965, 8.293, -3.931], [0.0, 0.049, -1.965], [-1.965, 6.951, -1.965], [0.0, 5.61, -1.965], [1.965, 6.951, -1.965], [0.0, 9.732, 0.0], [-1.965, 8.293, 0.0], [0.0, 4.171, 0.0], [1.965, 8.293, 0.0], [0.0, 0.049, 1.965], [-1.965, 6.951, 1.965], [0.0, 5.61, 1.965], [1.965, 6.951, 1.965], [0.0, 9.732, 3.931], [-1.965, 8.293, 3.931], [0.0, 4.171, 3.931], [1.965, 8.293, 3.931], [-0.004, 0.046, 5.866], [-1.969, 6.946, 5.927], [-0.004, 5.607, 5.866], [1.961, 6.946, 5.927], [-0.004, 4.163, 7.836], [-0.004, 9.724, 7.836], [1.962, 8.293, 7.898], [-1.968, 8.293, 7.899], [-0.008, 5.76, 9.666], [-0.008, 11.321, 9.666], [1.957, 7.021, 10.0], [-1.974, 7.021, 10.0], [-0.005, 3.908, 11.27], [-0.005, 9.469, 11.27], [1.959, 5.455, 12.329], [-1.972, 5.455, 12.331], [-1.97, 8.166, 12.331], [1.961, 8.165, 12.331], [-0.007, 6.817, 13.773], [-0.009, 1.256, 13.773], [-0.009, 9.608, 13.785], [-0.009, 4.047, 13.785], [1.959, 5.436, 15.221], [-1.971, 5.437, 15.221], [-1.971, 8.222, 15.259], [1.96, 8.223, 15.26], [-0.005, 6.825, 16.674], [-0.008, 9.612, 16.659], [-0.006, 1.264, 16.674], [-0.007, 4.051, 16.659], [-1.97, 8.22, 18.114], [1.961, 5.437, 18.114], [1.961, 8.221, 18.114], [-1.969, 5.437, 18.114], [-0.005, 6.825, 19.557], [-0.006, 9.612, 19.571], [-0.005, 1.263, 19.557], [-0.006, 4.051, 19.571]]}, "structure_relaxed_in_r2scan": {"lattice_angstrom": [[3.93, 5.561, 0.0], [-3.93, 5.561, 0.0], [1.953, 2.709, 38.132]], "species": ["Nb", "Nb", "Nb", "Nb", "Ir", "Ir", "Ir", "Ir", "Nb", "Nb", "Nb", "Nb", "P", "P", "As", "As", "Ga", "Ga", "P", "P", "Ga", "Ga", "Ga", "Ga", "As", "As", "Ga", "P", "Ga", "P", "As", "Ga", "As", "Ga", "Ga", "P", "Ga", "P", "As", "Ga", "As", "Ga", "Ga", "P", "Ga", "P", "As", "Ga", "As", "Ga", "Ga", "P", "Ga", "P", "As", "As", "Ga", "Ga", "Ga", "Ga", "P", "P", "As", "As", "Nb", "Nb", "Nb", "Nb", "Ir", "Ir", "Ir", "Ir", "Nb", "Nb", "Nb", "Nb", "Ir", "Ir", "Ir", "Ir", "Nb", "Nb", "Nb", "Nb", "Ir", "Ir", "Ir", "Ir"], "cartesian_positions_angstrom": [[0.004, 5.519, -17.223], [0.004, 11.08, -17.223], [0.004, 2.729, -17.172], [0.004, 8.29, -17.172], [-1.962, 6.904, -15.722], [1.969, 6.904, -15.722], [-1.96, 4.097, -15.696], [1.971, 4.097, -15.696], [0.004, 10.987, -14.313], [0.004, 5.426, -14.314], [0.004, 8.262, -14.288], [0.004, 2.701, -14.288], [1.969, 6.729, -13.353], [-1.961, 6.729, -13.353], [0.006, 9.818, -11.9], [0.006, 4.257, -11.9], [1.971, 8.394, -11.663], [-1.96, 8.394, -11.662], [1.971, 6.954, -9.786], [-1.959, 6.954, -9.785], [0.006, 5.623, -9.851], [0.006, 11.184, -9.851], [-1.961, 8.284, -7.832], [1.969, 8.284, -7.832], [0.004, 4.166, -7.885], [0.004, 9.728, -7.885], [0.002, 0.035, -5.91], [-1.963, 6.945, -5.879], [0.002, 5.596, -5.91], [1.967, 6.945, -5.879], [0.0, 9.732, -3.931], [-1.965, 8.293, -3.931], [0.0, 4.171, -3.931], [1.965, 8.293, -3.931], [0.0, 0.049, -1.965], [-1.965, 6.951, -1.965], [0.0, 5.61, -1.965], [1.965, 6.951, -1.965], [0.0, 9.732, 0.0], [-1.965, 8.293, 0.0], [0.0, 4.171, 0.0], [1.965, 8.293, 0.0], [0.0, 0.049, 1.965], [-1.965, 6.951, 1.965], [0.0, 5.61, 1.965], [1.965, 6.951, 1.965], [0.0, 9.732, 3.931], [-1.965, 8.293, 3.931], [0.0, 4.171, 3.931], [1.965, 8.293, 3.931], [-0.002, 0.053, 5.881], [-1.968, 6.962, 5.918], [-0.002, 5.615, 5.881], [1.963, 6.962, 5.918], [-0.004, 4.188, 7.842], [-0.004, 9.749, 7.842], [1.961, 8.307, 7.912], [-1.969, 8.307, 7.912], [-0.007, 5.765, 9.704], [-0.007, 11.326, 9.704], [1.958, 7.038, 9.974], [-1.972, 7.038, 9.974], [-0.006, 3.884, 11.255], [-0.006, 9.446, 11.255], [1.959, 5.439, 12.347], [-1.972, 5.439, 12.346], [-1.971, 8.147, 12.361], [1.959, 8.147, 12.361], [-0.006, 6.82, 13.742], [-0.005, 1.259, 13.742], [-0.006, 9.619, 13.77], [-0.006, 4.058, 13.77], [1.959, 5.438, 15.215], [-1.972, 5.438, 15.216], [-1.971, 8.232, 15.272], [1.959, 8.232, 15.272], [-0.006, 6.822, 16.66], [-0.007, 9.614, 16.645], [-0.007, 1.261, 16.66], [-0.006, 4.053, 16.645], [-1.972, 8.22, 18.091], [1.958, 5.435, 18.087], [1.958, 8.221, 18.091], [-1.972, 5.434, 18.086], [-0.007, 6.82, 19.517], [-0.007, 9.614, 19.532], [-0.007, 1.258, 19.517], [-0.006, 4.053, 19.532]]}}, {"contact_face": "(001)", "contact_strains_percent": [3.0, -2.8], "area_angstrom2": 65.6, "formula": "As21Ga46Ir32Nb24P24", "electron_barrier_eV": 1.09, "hole_barrier_eV": 0.71, "interface_energy_J_per_m2": 0.94, "rough_electron_barriers_at_the_semiconductors_upper_and_lower_faces_from_the_field_in_its_middle_eV": [1.17, 1.02], "k_mesh": [6, 2, 1], "largest_force_eV_per_angstrom": 0.076, "relaxation_settled": true, "thickest_mixed_layer_angstrom": 0.0, "contact_atoms": 56, "contact_atoms_over_3.6_angstrom_from_the_semiconductors": 30, "structure_from_the_learned_potential": {"lattice_angstrom": [[0.0, 5.561, 0.0], [-11.791, 0.0, 0.0], [1.967, 2.634, 42.767]], "species": ["Nb", "Nb", "Nb", "Nb", "Nb", "Nb", "Nb", "Nb", "Ir", "Ir", "Ir", "Ir", "Ir", "Ir", "Ir", "Ir", "P", "P", "P", "Ga", "Ga", "Ga", "Ga", "Ga", "Ga", "As", "As", "As", "P", "P", "P", "Ga", "Ga", "Ga", "Ga", "Ga", "Ga", "As", "As", "As", "Ga", "P", "Ga", "P", "Ga", "P", "As", "Ga", "As", "Ga", "As", "Ga", "Ga", "P", "Ga", "P", "Ga", "P", "As", "Ga", "As", "Ga", "As", "Ga", "Ga", "P", "Ga", "P", "Ga", "P", "As", "Ga", "As", "Ga", "As", "Ga", "Ga", "P", "Ga", "P", "Ga", "P", "As", "As", "As", "Ga", "Ga", "Ga", "Ga", "Ga", "Ga", "P", "P", "P", "As", "Ga", "As", "As", "Ga", "Ga", "Ga", "Ga", "Ga", "Ga", "P", "P", "P", "Ir", "Ir", "Ir", "Ir", "Ir", "Ir", "Ir", "Ir", "Nb", "Nb", "Nb", "Nb", "Nb", "Nb", "Nb", "Nb", "Ir", "Ir", "Ir", "Ir", "Ir", "Ir", "Ir", "Ir", "Nb", "Nb", "Nb", "Nb", "Nb", "Nb", "Nb", "Nb", "Ir", "Ir", "Ir", "Ir", "Ir", "Ir", "Ir", "Ir"], "cartesian_positions_angstrom": [[0.016, 4.864, -17.553], [-5.885, 2.101, -17.502], [-3.003, 2.092, -17.466], [-8.764, 2.092, -17.465], [-2.915, 4.881, -17.461], [-8.851, 4.881, -17.459], [-5.886, 4.888, -17.387], [0.015, 2.079, -17.404], [-10.276, 3.468, -15.563], [-1.485, 3.469, -15.564], [-1.472, 0.685, -15.515], [-10.29, 0.687, -15.512], [-4.423, 3.473, -15.49], [-7.338, 3.472, -15.487], [-4.416, 0.749, -15.443], [-7.345, 0.75, -15.439], [-5.881, 2.112, -14.208], [-9.07, 2.081, -14.137], [-2.689, 2.078, -14.139], [0.013, 4.871, -14.006], [-3.036, 4.894, -13.94], [-8.73, 4.894, -13.939], [-5.884, 2.872, -11.904], [-9.681, 2.65, -11.755], [-2.087, 2.65, -11.758], [-11.779, 3.951, -11.775], [-7.895, 4.283, -11.727], [-3.872, 4.283, -11.729], [-5.888, 1.473, -9.893], [-1.94, 1.329, -9.814], [-9.835, 1.328, -9.814], [-11.783, 5.51, -9.86], [-3.944, 5.674, -9.756], [-7.832, 5.673, -9.754], [-1.952, 2.731, -7.867], [-9.827, 2.73, -7.866], [-5.889, 2.746, -7.869], [0.006, 4.159, -7.85], [-3.928, 4.169, -7.855], [-7.851, 4.169, -7.854], [-7.857, 0.045, -5.886], [-9.82, 1.388, -5.902], [-3.929, 0.045, -5.886], [-5.893, 1.389, -5.911], [0.002, 0.05, -5.889], [-1.966, 1.389, -5.902], [-7.861, 4.171, -3.931], [-9.826, 2.732, -3.931], [-3.93, 4.171, -3.931], [-5.896, 2.732, -3.931], [0.0, 4.171, -3.931], [-1.965, 2.732, -3.931], [-7.861, 0.049, -1.965], [-9.826, 1.39, -1.965], [-3.93, 0.049, -1.965], [-5.896, 1.39, -1.965], [0.0, 0.049, -1.965], [-1.965, 1.39, -1.965], [-7.861, 4.171, 0.0], [-9.826, 2.732, 0.0], [-3.93, 4.171, 0.0], [-5.896, 2.732, 0.0], [0.0, 4.171, 0.0], [-1.965, 2.732, 0.0], [-7.861, 0.049, 1.965], [-9.826, 1.39, 1.965], [-3.93, 0.049, 1.965], [-5.896, 1.39, 1.965], [0.0, 0.049, 1.965], [-1.965, 1.39, 1.965], [-7.861, 4.171, 3.931], [-9.826, 2.732, 3.931], [-3.93, 4.171, 3.931], [-5.896, 2.732, 3.931], [0.0, 4.171, 3.931], [-1.965, 2.732, 3.931], [-7.874, 0.039, 5.896], [-9.833, 1.39, 5.914], [-3.93, 0.046, 5.891], [-5.905, 1.379, 5.88], [0.0, 0.039, 5.896], [-1.962, 1.385, 5.899], [-3.931, 4.153, 7.847], [-7.88, 4.168, 7.869], [-11.788, 4.167, 7.873], [-5.903, 2.737, 7.825], [-1.968, 2.727, 7.865], [-9.831, 2.734, 7.888], [-7.9, 5.658, 9.794], [-11.772, 5.65, 9.799], [-3.947, 5.553, 9.829], [-5.903, 1.334, 9.738], [-1.979, 1.326, 9.815], [-9.837, 1.458, 9.918], [-3.975, 3.973, 11.694], [-6.042, 2.59, 11.693], [-0.021, 4.21, 11.76], [-7.807, 4.26, 11.766], [-1.879, 2.649, 11.763], [-9.783, 2.806, 11.969], [-3.956, 4.737, 13.961], [-0.769, 4.769, 13.992], [-6.822, 1.912, 13.984], [-7.057, 4.74, 14.062], [-0.989, 1.961, 14.188], [-3.964, 1.931, 14.305], [-9.727, 1.99, 14.319], [-2.412, 0.555, 15.492], [-2.418, 3.325, 15.543], [-11.245, 0.6, 15.581], [-11.262, 3.332, 15.605], [-5.368, 0.528, 15.608], [-5.374, 3.339, 15.63], [-8.382, 0.576, 15.658], [-8.376, 3.355, 15.697], [-6.87, 1.948, 17.537], [-0.95, 1.945, 17.556], [-9.841, 4.744, 17.574], [-3.871, 1.934, 17.576], [-0.983, 4.732, 17.604], [-3.899, 4.718, 17.61], [-9.847, 1.958, 17.662], [-6.857, 4.735, 17.647], [-11.303, 3.348, 19.528], [-8.334, 3.343, 19.511], [-5.386, 3.327, 19.504], [-2.436, 3.333, 19.518], [-11.302, 0.559, 19.526], [-8.336, 0.563, 19.515], [-5.387, 0.564, 19.504], [-2.436, 0.56, 19.518], [-9.81, 1.95, 21.452], [-6.873, 1.949, 21.445], [-3.918, 1.948, 21.444], [-0.96, 1.95, 21.459], [-9.806, 4.731, 21.446], [-6.849, 4.73, 21.451], [-3.923, 4.729, 21.441], [-0.985, 4.731, 21.464], [-11.291, 3.348, 23.382], [-8.329, 3.348, 23.381], [-5.385, 3.332, 23.381], [-2.452, 3.332, 23.382], [-11.291, 0.544, 23.387], [-8.329, 0.544, 23.386], [-5.385, 0.571, 23.381], [-2.453, 0.571, 23.384]]}, "structure_relaxed_in_r2scan": {"lattice_angstrom": [[0.0, 5.561, 0.0], [-11.791, 0.0, 0.0], [1.974, 2.619, 42.736]], "species": ["Nb", "Nb", "Nb", "Nb", "Nb", "Nb", "Nb", "Nb", "Ir", "Ir", "Ir", "Ir", "Ir", "Ir", "Ir", "Ir", "P", "P", "P", "Ga", "Ga", "Ga", "Ga", "Ga", "Ga", "As", "As", "As", "P", "P", "P", "Ga", "Ga", "Ga", "Ga", "Ga", "Ga", "As", "As", "As", "Ga", "P", "Ga", "P", "Ga", "P", "As", "Ga", "As", "Ga", "As", "Ga", "Ga", "P", "Ga", "P", "Ga", "P", "As", "Ga", "As", "Ga", "As", "Ga", "Ga", "P", "Ga", "P", "Ga", "P", "As", "Ga", "As", "Ga", "As", "Ga", "Ga", "P", "Ga", "P", "Ga", "P", "As", "As", "As", "Ga", "Ga", "Ga", "Ga", "Ga", "Ga", "P", "P", "P", "As", "Ga", "As", "As", "Ga", "Ga", "Ga", "Ga", "Ga", "Ga", "P", "P", "P", "Ir", "Ir", "Ir", "Ir", "Ir", "Ir", "Ir", "Ir", "Nb", "Nb", "Nb", "Nb", "Nb", "Nb", "Nb", "Nb", "Ir", "Ir", "Ir", "Ir", "Ir", "Ir", "Ir", "Ir", "Nb", "Nb", "Nb", "Nb", "Nb", "Nb", "Nb", "Nb", "Ir", "Ir", "Ir", "Ir", "Ir", "Ir", "Ir", "Ir"], "cartesian_positions_angstrom": [[0.005, 4.876, -17.552], [-5.885, 2.124, -17.483], [-2.994, 2.118, -17.44], [-8.778, 2.119, -17.44], [-2.927, 4.903, -17.466], [-8.85, 4.904, -17.469], [-5.886, 4.916, -17.388], [0.007, 2.091, -17.333], [-10.277, 3.508, -15.525], [-1.5, 3.507, -15.525], [-1.486, 0.688, -15.483], [-10.29, 0.688, -15.483], [-4.416, 3.51, -15.471], [-7.358, 3.51, -15.467], [-4.396, 0.782, -15.397], [-7.375, 0.779, -15.399], [-5.887, 2.145, -14.229], [-9.08, 2.094, -14.15], [-2.692, 2.092, -14.145], [0.006, 4.896, -13.981], [-3.083, 4.919, -13.895], [-8.695, 4.922, -13.896], [-5.89, 2.852, -11.913], [-9.687, 2.633, -11.756], [-2.093, 2.63, -11.754], [-11.786, 3.93, -11.773], [-7.901, 4.257, -11.703], [-3.878, 4.256, -11.702], [-5.891, 1.474, -9.892], [-1.941, 1.315, -9.814], [-9.841, 1.315, -9.816], [-11.787, 5.495, -9.868], [-3.951, 5.668, -9.761], [-7.831, 5.668, -9.761], [-1.955, 2.721, -7.873], [-9.83, 2.72, -7.874], [-5.892, 2.738, -7.87], [0.003, 4.152, -7.849], [-3.931, 4.164, -7.853], [-7.854, 4.164, -7.854], [-7.859, 0.042, -5.891], [-9.821, 1.388, -5.9], [-3.928, 0.042, -5.891], [-5.894, 1.387, -5.907], [0.002, 0.049, -5.895], [-1.966, 1.388, -5.899], [-7.861, 4.171, -3.931], [-9.826, 2.732, -3.931], [-3.93, 4.171, -3.931], [-5.896, 2.732, -3.931], [0.0, 4.171, -3.931], [-1.965, 2.732, -3.931], [-7.861, 0.049, -1.965], [-9.826, 1.39, -1.965], [-3.93, 0.049, -1.965], [-5.896, 1.39, -1.965], [0.0, 0.049, -1.965], [-1.965, 1.39, -1.965], [-7.861, 4.171, 0.0], [-9.826, 2.732, 0.0], [-3.93, 4.171, 0.0], [-5.896, 2.732, 0.0], [0.0, 4.171, 0.0], [-1.965, 2.732, 0.0], [-7.861, 0.049, 1.965], [-9.826, 1.39, 1.965], [-3.93, 0.049, 1.965], [-5.896, 1.39, 1.965], [0.0, 0.049, 1.965], [-1.965, 1.39, 1.965], [-7.861, 4.171, 3.931], [-9.826, 2.732, 3.931], [-3.93, 4.171, 3.931], [-5.896, 2.732, 3.931], [0.0, 4.171, 3.931], [-1.965, 2.732, 3.931], [-7.872, 0.04, 5.899], [-9.833, 1.39, 5.911], [-3.93, 0.049, 5.897], [-5.904, 1.382, 5.881], [-0.002, 0.042, 5.899], [-1.962, 1.39, 5.901], [-3.932, 4.152, 7.848], [-7.88, 4.164, 7.864], [-11.789, 4.169, 7.869], [-5.901, 2.729, 7.836], [-1.969, 2.725, 7.878], [-9.835, 2.731, 7.889], [-7.905, 5.658, 9.79], [-11.77, 5.649, 9.802], [-3.947, 5.539, 9.844], [-5.9, 1.325, 9.744], [-1.981, 1.315, 9.822], [-9.838, 1.464, 9.92], [-3.963, 3.946, 11.697], [-6.045, 2.572, 11.71], [-0.025, 4.194, 11.74], [-7.812, 4.251, 11.741], [-1.864, 2.626, 11.773], [-9.787, 2.796, 11.979], [-3.944, 4.75, 13.951], [-0.728, 4.802, 13.96], [-6.794, 1.908, 13.994], [-7.093, 4.758, 14.034], [-1.0, 1.979, 14.242], [-3.976, 1.945, 14.4], [-9.738, 2.0, 14.346], [-2.4, 0.537, 15.484], [-2.414, 3.36, 15.548], [-11.264, 0.619, 15.551], [-11.284, 3.352, 15.569], [-5.379, 0.504, 15.602], [-5.391, 3.37, 15.622], [-8.372, 0.588, 15.627], [-8.372, 3.371, 15.658], [-6.884, 1.959, 17.512], [-0.938, 1.964, 17.535], [-9.834, 4.763, 17.569], [-3.884, 1.947, 17.525], [-0.964, 4.748, 17.626], [-3.903, 4.73, 17.65], [-9.838, 1.976, 17.633], [-6.867, 4.744, 17.671], [-11.288, 3.354, 19.519], [-8.342, 3.349, 19.511], [-5.384, 3.329, 19.49], [-2.436, 3.333, 19.499], [-11.285, 0.577, 19.519], [-8.344, 0.582, 19.51], [-5.384, 0.588, 19.49], [-2.436, 0.586, 19.495], [-9.809, 1.962, 21.461], [-6.879, 1.958, 21.458], [-3.916, 1.958, 21.446], [-0.952, 1.959, 21.454], [-9.802, 4.743, 21.415], [-6.834, 4.739, 21.422], [-3.921, 4.74, 21.417], [-0.994, 4.739, 21.429], [-11.293, 3.362, 23.376], [-8.326, 3.362, 23.38], [-5.388, 3.347, 23.373], [-2.442, 3.347, 23.371], [-11.299, 0.551, 23.373], [-8.32, 0.551, 23.377], [-5.385, 0.571, 23.372], [-2.444, 0.57, 23.369]]}}, {"contact_face": "(100)", "contact_strains_percent": [3.7, -4.8], "area_angstrom2": 87.4, "formula": "As29Ga52Ir40Nb32P25", "electron_barrier_eV": 0.96, "hole_barrier_eV": 0.85, "interface_energy_J_per_m2": 0.8, "k_mesh": [4, 2, 1], "largest_force_eV_per_angstrom": 0.084, "relaxation_settled": true, "thickest_mixed_layer_angstrom": 0.0, "contact_atoms": 72, "contact_atoms_over_3.6_angstrom_from_the_semiconductors": 42, "structure_from_the_learned_potential": {"lattice_angstrom": [[-7.861, 0.0, 0.0], [-3.93, -11.122, 0.0], [1.457, -4.17, 38.793]], "species": ["Ir", "Ir", "Ir", "Ir", "Ir", "Ir", "Ir", "Ir", "Nb", "Nb", "Nb", "Nb", "Nb", "Nb", "Nb", "Nb", "Ir", "Ir", "Ir", "Ir", "Ir", "Ir", "Ir", "Ir", "P", "Ga", "As", "Ga", "Ga", "As", "Ga", "As", "As", "P", "P", "P", "Ga", "P", "Ga", "Ga", "Ga", "Ga", "Ga", "Ga", "Ga", "As", "As", "As", "As", "Ga", "P", "Ga", "P", "Ga", "P", "Ga", "P", "As", "Ga", "As", "Ga", "As", "Ga", "As", "Ga", "Ga", "P", "Ga", "P", "Ga", "P", "Ga", "P", "As", "Ga", "As", "Ga", "As", "Ga", "As", "Ga", "Ga", "P", "Ga", "P", "Ga", "P", "Ga", "P", "As", "Ga", "As", "Ga", "As", "Ga", "As", "Ga", "Ga", "P", "Ga", "P", "Ga", "P", "Ga", "P", "As", "As", "As", "As", "Ga", "Ga", "Ga", "Ga", "Ga", "Ga", "Ga", "P", "Ga", "P", "P", "P", "As", "As", "Ga", "As", "Ga", "Ga", "As", "Ga", "As", "Ir", "Ir", "Ir", "Ir", "Ir", "Ir", "Ir", "Ir", "Nb", "Nb", "Nb", "Nb", "Nb", "Nb", "Nb", "Nb", "Ir", "Ir", "Ir", "Ir", "Ir", "Ir", "Ir", "Ir", "Nb", "Nb", "Nb", "Nb", "Nb", "Nb", "Nb", "Nb", "Ir", "Ir", "Ir", "Ir", "Ir", "Ir", "Ir", "Ir", "Nb", "Nb", "Nb", "Nb", "Nb", "Nb", "Nb", "Nb"], "cartesian_positions_angstrom": [[-7.386, -7.099, -16.44], [-4.347, -5.865, -16.44], [-6.395, -9.879, -16.451], [-3.38, -8.665, -16.444], [-8.322, -4.304, -16.431], [-5.325, -3.108, -16.426], [-6.362, -0.34, -16.436], [-1.418, -1.504, -16.421], [-3.889, -0.936, -15.323], [-8.878, -9.297, -15.279], [-9.809, -6.473, -15.252], [-2.859, -3.679, -15.263], [-5.411, -7.883, -14.698], [-6.298, -5.059, -14.609], [-7.296, -2.307, -14.584], [-4.402, -10.651, -14.555], [-7.9, -7.376, -13.635], [-6.966, -10.146, -13.622], [-3.826, -5.621, -13.608], [-5.793, -0.123, -13.624], [-10.862, -8.4, -13.598], [-8.733, -4.557, -13.594], [-1.962, -1.714, -13.6], [-4.724, -2.803, -13.563], [-5.855, -6.554, -12.536], [-8.966, -9.264, -12.173], [-7.745, -1.052, -12.186], [-5.246, -8.989, -12.145], [-2.733, -3.692, -12.117], [-3.858, -0.905, -12.144], [-6.684, -3.536, -12.116], [-8.665, -6.155, -11.743], [-3.119, -6.877, -11.633], [-5.712, -9.714, -9.883], [-9.613, -9.732, -9.876], [-6.031, -4.195, -9.868], [-7.685, 0.064, -9.913], [-2.195, -4.063, -9.748], [-3.753, 0.032, -9.787], [-4.047, -5.532, -9.668], [-8.036, -5.361, -9.555], [-5.917, -2.823, -7.911], [-9.784, -8.426, -7.876], [-5.849, -8.416, -7.875], [-2.006, -2.758, -7.808], [-7.852, -1.382, -7.939], [-3.95, -1.376, -7.84], [-7.847, -6.996, -7.817], [-3.912, -7.006, -7.789], [-7.839, -5.514, -5.875], [-9.845, -9.739, -5.899], [-3.916, -5.503, -5.87], [-5.905, -9.751, -5.908], [-7.884, -11.063, -5.877], [-5.882, -4.16, -5.926], [-3.935, -11.097, -5.919], [-1.945, -4.168, -5.898], [-7.861, -6.951, -3.931], [-9.826, -8.391, -3.931], [-3.93, -6.951, -3.931], [-5.896, -8.391, -3.931], [-3.93, -1.39, -3.931], [-5.896, -2.83, -3.931], [-7.861, -1.39, -3.931], [-1.965, -2.83, -3.931], [-7.861, -5.512, -1.965], [-9.826, -9.732, -1.965], [-3.93, -5.512, -1.965], [-5.896, -9.732, -1.965], [-7.861, -11.073, -1.965], [-5.896, -4.171, -1.965], [-3.93, -11.073, -1.965], [-1.965, -4.171, -1.965], [-7.861, -6.951, 0.0], [-9.826, -8.391, 0.0], [-3.93, -6.951, 0.0], [-5.896, -8.391, 0.0], [-3.93, -1.39, 0.0], [-5.896, -2.83, 0.0], [-7.861, -1.39, 0.0], [-1.965, -2.83, 0.0], [-7.861, -5.512, 1.965], [-9.826, -9.732, 1.965], [-3.93, -5.512, 1.965], [-5.896, -9.732, 1.965], [-7.861, -11.073, 1.965], [-5.896, -4.171, 1.965], [-3.93, -11.073, 1.965], [-1.965, -4.171, 1.965], [-7.861, -6.951, 3.931], [-9.826, -8.391, 3.931], [-3.93, -6.951, 3.931], [-5.896, -8.391, 3.931], [-3.93, -1.39, 3.931], [-5.896, -2.83, 3.931], [-7.861, -1.39, 3.931], [-1.965, -2.83, 3.931], [-7.851, -5.51, 5.875], [-9.843, -9.751, 5.905], [-3.915, -5.52, 5.881], [-5.921, -9.739, 5.899], [-7.873, -11.096, 5.918], [-5.881, -4.173, 5.897], [-3.96, -11.063, 5.877], [-1.956, -4.168, 5.92], [-7.855, -7.008, 7.798], [-3.928, -6.998, 7.829], [-7.893, -1.379, 7.837], [-3.933, -1.388, 7.93], [-5.95, -2.762, 7.806], [-1.999, -2.822, 7.893], [-5.865, -8.429, 7.879], [-9.791, -8.422, 7.876], [-4.127, -5.353, 9.559], [-8.0, -5.531, 9.673], [-7.693, 0.018, 9.788], [-6.148, -4.063, 9.75], [-3.757, 0.044, 9.907], [-2.124, -4.179, 9.853], [-9.648, -9.744, 9.87], [-5.69, -9.742, 9.876], [-7.061, -6.889, 11.642], [-4.762, -6.147, 11.757], [-2.763, -3.53, 12.112], [-7.806, -0.91, 12.15], [-6.677, -3.694, 12.118], [-9.167, -9.071, 12.144], [-3.836, -1.042, 12.197], [-5.058, -9.272, 12.173], [-9.824, -6.526, 12.36], [-8.671, -2.81, 13.569], [-5.908, -1.717, 13.604], [-6.958, -8.414, 13.599], [-4.818, -4.551, 13.603], [-1.886, -0.129, 13.633], [-10.922, -10.149, 13.628], [-7.757, -5.621, 13.622], [-4.009, -7.384, 13.65], [-8.354, -10.65, 14.564], [-3.379, -2.32, 14.59], [-2.375, -5.067, 14.609], [-9.371, -7.871, 14.68], [-6.801, -3.68, 15.268], [-5.896, -6.478, 15.263], [-4.971, -9.302, 15.291], [-7.833, -0.937, 15.329], [-5.365, -1.508, 16.426], [-2.451, -0.346, 16.441], [-1.409, -3.109, 16.43], [-4.409, -4.309, 16.434], [-7.343, -8.67, 16.442], [-10.339, -9.872, 16.452], [-8.296, -5.87, 16.448], [-3.472, -7.101, 16.446], [-4.896, -9.28, 17.916], [-9.327, -7.865, 18.082], [-5.872, -6.49, 17.891], [-3.412, -2.339, 18.075], [-7.836, -0.922, 17.934], [-8.345, -10.652, 18.079], [-2.433, -5.115, 18.074], [-6.84, -3.693, 17.894], [-7.104, -8.573, 19.396], [-3.667, -7.189, 19.411], [-8.068, -5.785, 19.397], [-5.618, -1.617, 19.408], [-2.207, -0.234, 19.399], [-10.535, -9.956, 19.415], [-4.651, -4.408, 19.403], [-1.204, -3.014, 19.386], [-4.891, -9.286, 20.725], [-9.298, -7.861, 20.898], [-5.87, -6.502, 20.722], [-3.417, -2.331, 20.89], [-7.855, -0.918, 20.716], [-8.331, -10.651, 20.911], [-2.43, -5.103, 20.862], [-6.866, -3.695, 20.716]]}, "structure_relaxed_in_r2scan": {"lattice_angstrom": [[-7.861, 0.0, 0.0], [-3.93, -11.122, 0.0], [1.457, -4.172, 38.832]], "species": ["Ir", "Ir", "Ir", "Ir", "Ir", "Ir", "Ir", "Ir", "Nb", "Nb", "Nb", "Nb", "Nb", "Nb", "Nb", "Nb", "Ir", "Ir", "Ir", "Ir", "Ir", "Ir", "Ir", "Ir", "P", "Ga", "As", "Ga", "Ga", "As", "Ga", "As", "As", "P", "P", "P", "Ga", "P", "Ga", "Ga", "Ga", "Ga", "Ga", "Ga", "Ga", "As", "As", "As", "As", "Ga", "P", "Ga", "P", "Ga", "P", "Ga", "P", "As", "Ga", "As", "Ga", "As", "Ga", "As", "Ga", "Ga", "P", "Ga", "P", "Ga", "P", "Ga", "P", "As", "Ga", "As", "Ga", "As", "Ga", "As", "Ga", "Ga", "P", "Ga", "P", "Ga", "P", "Ga", "P", "As", "Ga", "As", "Ga", "As", "Ga", "As", "Ga", "Ga", "P", "Ga", "P", "Ga", "P", "Ga", "P", "As", "As", "As", "As", "Ga", "Ga", "Ga", "Ga", "Ga", "Ga", "Ga", "P", "Ga", "P", "P", "P", "As", "As", "Ga", "As", "Ga", "Ga", "As", "Ga", "As", "Ir", "Ir", "Ir", "Ir", "Ir", "Ir", "Ir", "Ir", "Nb", "Nb", "Nb", "Nb", "Nb", "Nb", "Nb", "Nb", "Ir", "Ir", "Ir", "Ir", "Ir", "Ir", "Ir", "Ir", "Nb", "Nb", "Nb", "Nb", "Nb", "Nb", "Nb", "Nb", "Ir", "Ir", "Ir", "Ir", "Ir", "Ir", "Ir", "Ir", "Nb", "Nb", "Nb", "Nb", "Nb", "Nb", "Nb", "Nb"], "cartesian_positions_angstrom": [[-7.412, -7.118, -16.462], [-4.337, -5.831, -16.457], [-6.368, -9.841, -16.464], [-3.379, -8.624, -16.448], [-8.354, -4.356, -16.447], [-5.328, -3.128, -16.466], [-6.392, -0.356, -16.486], [-1.399, -1.479, -16.481], [-3.891, -0.929, -15.38], [-8.886, -9.27, -15.27], [-9.814, -6.489, -15.221], [-2.837, -3.707, -15.246], [-5.442, -7.807, -14.726], [-6.3, -4.98, -14.612], [-7.287, -2.375, -14.595], [-4.406, -10.696, -14.58], [-7.902, -7.362, -13.614], [-6.973, -10.139, -13.624], [-3.818, -5.637, -13.565], [-5.822, -0.135, -13.658], [-10.91, -8.425, -13.604], [-8.758, -4.58, -13.56], [-1.954, -1.692, -13.623], [-4.702, -2.806, -13.577], [-5.859, -6.529, -12.527], [-8.981, -9.266, -12.195], [-7.735, -1.098, -12.189], [-5.349, -8.949, -12.146], [-2.737, -3.642, -12.107], [-3.874, -0.898, -12.154], [-6.62, -3.544, -12.11], [-8.724, -6.192, -11.701], [-3.167, -6.912, -11.584], [-5.71, -9.719, -9.877], [-9.599, -9.757, -9.899], [-6.049, -4.18, -9.846], [-7.683, 0.05, -9.943], [-2.214, -4.046, -9.741], [-3.73, 0.01, -9.818], [-4.066, -5.511, -9.664], [-8.05, -5.349, -9.561], [-5.917, -2.81, -7.895], [-9.786, -8.433, -7.907], [-5.859, -8.422, -7.882], [-2.01, -2.752, -7.798], [-7.858, -1.37, -7.932], [-3.951, -1.363, -7.837], [-7.854, -6.99, -7.819], [-3.916, -7.005, -7.793], [-7.839, -5.514, -5.882], [-9.848, -9.728, -5.902], [-3.914, -5.504, -5.878], [-5.909, -9.743, -5.898], [-7.889, -11.052, -5.881], [-5.881, -4.162, -5.916], [-3.938, -11.086, -5.923], [-1.943, -4.168, -5.89], [-7.861, -6.951, -3.931], [-9.826, -8.391, -3.931], [-3.93, -6.951, -3.931], [-5.896, -8.391, -3.931], [-3.93, -1.39, -3.931], [-5.896, -2.83, -3.931], [-7.861, -1.39, -3.931], [-1.965, -2.83, -3.931], [-7.861, -5.512, -1.965], [-9.826, -9.732, -1.965], [-3.93, -5.512, -1.965], [-5.896, -9.732, -1.965], [-7.861, -11.073, -1.965], [-5.896, -4.171, -1.965], [-3.93, -11.073, -1.965], [-1.965, -4.171, -1.965], [-7.861, -6.951, 0.0], [-9.826, -8.391, 0.0], [-3.93, -6.951, 0.0], [-5.896, -8.391, 0.0], [-3.93, -1.39, 0.0], [-5.896, -2.83, 0.0], [-7.861, -1.39, 0.0], [-1.965, -2.83, 0.0], [-7.861, -5.512, 1.965], [-9.826, -9.732, 1.965], [-3.93, -5.512, 1.965], [-5.896, -9.732, 1.965], [-7.861, -11.073, 1.965], [-5.896, -4.171, 1.965], [-3.93, -11.073, 1.965], [-1.965, -4.171, 1.965], [-7.861, -6.951, 3.931], [-9.826, -8.391, 3.931], [-3.93, -6.951, 3.931], [-5.896, -8.391, 3.931], [-3.93, -1.39, 3.931], [-5.896, -2.83, 3.931], [-7.861, -1.39, 3.931], [-1.965, -2.83, 3.931], [-7.844, -5.506, 5.878], [-9.84, -9.739, 5.901], [-3.909, -5.517, 5.885], [-5.918, -9.727, 5.903], [-7.87, -11.083, 5.92], [-5.873, -4.17, 5.89], [-3.958, -11.05, 5.881], [-1.95, -4.165, 5.912], [-7.846, -7.005, 7.796], [-3.924, -6.99, 7.827], [-7.884, -1.362, 7.836], [-3.928, -1.374, 7.922], [-5.944, -2.753, 7.796], [-1.987, -2.81, 7.884], [-5.855, -8.434, 7.911], [-9.788, -8.422, 7.89], [-4.128, -5.345, 9.568], [-8.0, -5.504, 9.66], [-7.661, 0.008, 9.818], [-6.15, -4.04, 9.744], [-3.743, 0.035, 9.934], [-2.126, -4.169, 9.836], [-9.631, -9.738, 9.873], [-5.668, -9.757, 9.903], [-7.095, -6.921, 11.596], [-4.81, -6.185, 11.716], [-2.7, -3.537, 12.108], [-7.812, -0.882, 12.159], [-6.675, -3.638, 12.112], [-9.26, -9.021, 12.153], [-3.809, -1.095, 12.19], [-5.063, -9.264, 12.206], [-9.834, -6.5, 12.363], [-8.642, -2.794, 13.564], [-5.887, -1.68, 13.619], [-6.984, -8.424, 13.629], [-4.844, -4.584, 13.574], [-1.911, -0.13, 13.66], [-10.92, -10.128, 13.646], [-7.744, -5.639, 13.586], [-4.02, -7.37, 13.645], [-8.354, -10.673, 14.577], [-3.365, -2.394, 14.597], [-2.375, -4.996, 14.62], [-9.397, -7.79, 14.699], [-6.789, -3.693, 15.23], [-5.907, -6.482, 15.283], [-4.977, -9.284, 15.324], [-7.825, -0.92, 15.372], [-5.36, -1.514, 16.467], [-2.469, -0.38, 16.469], [-1.384, -3.092, 16.458], [-4.469, -4.372, 16.435], [-7.358, -8.649, 16.467], [-10.303, -9.82, 16.476], [-8.265, -5.809, 16.454], [-3.497, -7.103, 16.467], [-4.904, -9.353, 17.949], [-9.339, -7.688, 18.083], [-5.885, -6.619, 17.878], [-3.406, -2.5, 18.07], [-7.844, -0.846, 17.984], [-8.34, -10.641, 17.99], [-2.438, -5.1, 18.122], [-6.85, -3.551, 17.845], [-7.224, -8.64, 19.423], [-3.686, -7.211, 19.416], [-7.941, -5.675, 19.4], [-5.503, -1.529, 19.428], [-2.338, -0.316, 19.43], [-10.425, -9.871, 19.433], [-4.801, -4.51, 19.399], [-1.195, -2.98, 19.415], [-4.898, -9.366, 20.684], [-9.316, -7.7, 20.969], [-5.873, -6.613, 20.779], [-3.421, -2.484, 20.959], [-7.851, -0.833, 20.694], [-8.35, -10.644, 21.047], [-2.436, -5.094, 20.842], [-6.864, -3.563, 20.76]]}}], "notes_on_the_results": {"notes": ["in cell 1 the two interfaces together are rich in the semiconductor's anions, as the search could choose among a face's endings and add atoms; a real contact with fewer to draw on could have another barrier", "the search could add or remove atoms at the chemical potentials given, as if from a reservoir, and the interface energy includes what that gained; had the two crystals been their only source, with pure elements left over or the alloy's proportions shifted, the same cells would give 1.38 J/m², or less if those elements reacted in turn"]}, "run_times": ["structure search with the learned potential PET-MAD, 5 runs (88 to 178 atoms): 550 to 1,085 s each on 16 vCPUs (AMD EPYC, Intel Xeon).", "r²SCAN relaxation in our DFT code, 3 runs (88 to 178 atoms): 67 to 772 s each on 16 vCPUs (AMD EPYC).", "r²SCAN single point in our DFT code (88 atoms): 244 s on 16 vCPUs (AMD EPYC).", "r²SCAN single point in our DFT code (147 atoms): 247 s on 16 vCPUs (Intel Xeon).", "r²SCAN single point in our DFT code (178 atoms): 156 s on 60 vCPUs (Intel Xeon)."]}